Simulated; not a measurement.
{"formula": "CsRbKH3", "space_group": "P2_1/m", "property": "spin–orbit splittings at the band edges", "method": {"name": "r²SCAN with spin–orbit coupling", "program": "dft", "known_error": "In our tests on 11 semiconductors with no atom heavier than tellurium, r²SCAN's split-off energies were typically 5% under the measured ones (in Carrier and Wei, arXiv:cond-mat/0403409), while its gaps are usually too narrow, and its spin splittings have had only one test against measurement (Sakano et al., arXiv:1205.3005)."}, "notes": ["The bands, and so the gap, were made self-consistent with spin–orbit coupling, with no atom moved.", "The crystal has an inversion, which with time reversal keeps every level twofold, so no band's spins are split.", "Coordinates of k are in the reciprocal axes of the conventional cell.", "The remaining notes are on the crystal's structure and ground state.", "The gap in r²SCAN+rVV10 is typically 20 to 30% too narrow, by our tests."], "structure": {"cell": {"a": 7.214, "b": 4.17, "c": 10.833, "beta": 101.89}, "sites": [["Cs", "2e", 0.1527, 0.25, 0.1902], ["Rb", "2e", 0.7373, 0.25, 0.4559], ["K", "2e", 0.3655, 0.25, 0.8572], ["H", "2e", 0.0601, 0.25, 0.6656], ["H", "2e", 0.5442, 0.25, 0.664], ["H", "2e", 0.7286, 0.25, 0.0133]], "relaxed_in": "r²SCAN+rVV10", "starting_structure": "a calculated one from the Alexandria database"}, "values": {"r²SCAN_gap_without_the_coupling_eV": 3.22, "r²SCAN_gap_with_the_coupling_eV": 3.22, "valence_top_at": "zone-boundary point k = (0, 0, 0.5)", "conduction_bottom_at": "zone-boundary point k = (0, 0, 0.5)", "valence_spin_splitting_meV": 0, "valence_spin_splitting_coefficient_α_eV_Å": 0, "conduction_spin_splitting_meV": 0, "conduction_spin_splitting_coefficient_α_eV_Å": 0}, "ground_state": {"method": "r²SCAN+rVV10", "program": "dft", "energy_above_hull_meV_per_atom": 21, "magnetic_order": "none"}, "notes_on_the_results": {"notes": ["Without the coupling, the valence edge at the zone-boundary point k = (0, 0, 0.5) has three levels within 244 meV. With it, the second pair of levels there lies 197 meV lower than the first, and the third 257 meV lower. The closest fit to one threefold level has a split-off energy of 62 meV. That doesn't count as a value, since unrelated levels can fit an energy so far under their spread by chance.", "Without the coupling, the conduction edge isn't a threefold level that lies clear of the other bands, so it gets no split-off energy."]}, "run_times": {"this_property": ["r²SCAN single point, 2 runs (12 atoms): 9 s (36 k-points) and 10 s (120 k-points) on 4 vCPUs.", "r²SCAN single point with band energies (12 atoms, 36 k-points, bands at 88 k-points): 8 s on 16 vCPUs (Intel Xeon).", "r²SCAN single point with band energies, 2 runs (12 atoms, 36 k-points): 7 s (bands at 17 k-points) and 10 s (bands at 20 k-points) on 4 vCPUs.", "r²SCAN+SOC single point with band energies (12 atoms, 36 k-points, with a search for the band edges over many further k-points): 10 s on 16 vCPUs (AMD EPYC).", "Together these used 7.2 vCPU-minutes."]}}